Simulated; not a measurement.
{"formula": "NiGe2", "space_group": "Cmce", "property": "core-level shift in X-ray photoemission", "of": {"line": "Ge 3d", "reference": "germanium, in space group 227"}, "method": {"name": "r²SCAN without spin–orbit coupling, with a core electron lifted to the Fermi level on one atom in a supercell of 48 atoms, and the valence electrons relaxed (ΔSCF). Our own script subtracts the reference crystal's result", "program": "VASP 6.6.1, with our DFT code and pydefect 0.10.1 for a charged supercell's images", "known_error": "In our tests on 43 lines of metals it missed the measured shifts by 0.3 eV on average, and Pd's and Pt's in intermetallics were about 0.6 too high."}, "notes": ["The reference is counted from its valence band's top, so the shift is higher than it would be from its Fermi level, by up to its gap. The reference's hole is corrected for its periodic images, and that is subtracted with it.", "The sites of Ge are numbered as the structure lists them, and a value without a site is the mean over its atoms.", "A positive shift is a higher binding energy than the reference's. The initial-state part is from the level's depth in the ground state, and the screening part is positive where the hole is screened less well than in the reference. Satellites, vibrations and surfaces are left out.", "The level's depth is from the crystal's own cell, and the screening part from two runs of the supercell with the same settings, with the hole and without. There the hole's atom is a species of its own, and the others may have softer PAW files.", "The reference was calculated at its measured structure.", "The remaining notes are on the crystal's structure and ground state.", "A real form can lie above another if it is made at high pressure or temperature. DFT can also misrank two forms, as r²SCAN puts rutile above anatase, and hcp Co above bcc."], "structure": {"cell": {"a": 10.806, "b": 5.74, "c": 5.731}, "sites": [["Ni", "8d", 0.1156, 0, 0], ["Ge", "8e", 0.25, 0.2445, 0.25], ["Ge", "8f", 0, 0.1546, 0.3434]], "relaxed_in": "r²SCAN", "starting_structure": "a calculated one from the Materials Project"}, "values": {"binding_energy_from_the_fermi_level_eV": 29.27, "binding_energy_shift_eV": -0.09, "initial_state_part_eV": 0.31, "screening_part_eV": -0.4, "binding_energy_from_the_fermi_level_by_site_eV": {"Ge1": 29.24, "Ge2": 29.29}, "binding_energy_shift_by_site_eV": {"Ge1": -0.12, "Ge2": -0.07}, "initial_state_part_by_site_eV": {"Ge1": 0.31, "Ge2": 0.31}, "screening_part_by_site_eV": {"Ge1": -0.42, "Ge2": -0.38}, "counted_from": "the Fermi level", "reference_counted_from": "the valence band's top"}, "ground_state": {"method": "r²SCAN", "program": "our DFT code", "energy_above_hull_meV_per_atom": 89, "magnetic_order": "none"}, "notes_on_the_results": {"notes": ["The remaining notes are on the crystal's structure and ground state.", "Another structure of this formula, one built by analogy with a form of NiSi₂, in space group Fm-3m, lies 26 meV per atom below the crystal."]}, "run_times": {"this_property": ["Our DFT code, r²SCAN DFPT permittivity and Born charges with their ground state (2 atoms, 9×9×9 k-mesh, further k-points of its own for the field's response): 6 s on 4 vCPUs (AMD EPYC).", "pydefect, image-charge correction: 3 s on 4 vCPUs (AMD EPYC).", "Its runs, timed or not, include those on its reference."]}}